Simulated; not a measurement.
{"series": "Hf0.5Zr0.5O2 with n Ga on cation sites and n P on cation sites, in a cell of 32 formula units, stress-free", "what_changes": "the number n", "about": "These values are gathered from the members' own records, and the series may have further members that aren't given here. A pair of members is compared in the methods that have both. The methods disagree on it if two put it in opposite orders, each by more than any stated margin, and it's otherwise too close to tell if one is within that margin. Signs are counted likewise. A percentage is null where the mean size is within the margin. Agreement between methods doesn't show that they're right.", "quantities": [{"quantity": "the monoclinic (P2₁/c) phase's energy over the polar phase's, in meV per formula unit", "methods_and_checks": ["DFT, from structures that the learned potential PET-MAD proposed. Each semilocal functional has its own relaxations, and any other method is a single point on those of r²SCAN+rVV10. The nearest checks against measurements follow, for r²SCAN+rVV10. The tetragonal phase's energy over the monoclinic's at 0 K, against the heats of that change in hot HfO2 and ZrO2: 28% too high on 2 values (mark 30%); the change is 98% off. This missed our marks. Whether the dopants with which one lab found a high remanent polarisation (Y, La, Sr, Ba, Nd, Sm and Er) favour polar over monoclinic HfO2, at 6.25%, more than those with a low one (Al, Ga, In, Mg, Co and Ni): 42 of 42 pairs go the right way. This met our marks. The order within either group wasn't tested. Which way HfO2's phases move with more Y, Sr, Ba, Mg or Ce, against experiment: 5 of 6 go the right way. This met our marks. The wrong one is Mg's."], "members": [{"member": "n = 0 (Hf16Zr16O64)", "r²SCAN+rVV10": -38.9, "r²SCAN": -55.7, "PBEsol": -56.4, "LDA": -44.2, "HSE06": -65.6}, {"member": "n = 1 (Hf15Zr15GaPO64)", "r²SCAN+rVV10": -42.9, "r²SCAN": -59.2, "PBEsol": -58.5, "LDA": -47.0, "HSE06": -72.8}, {"member": "n = 2 (Hf14Zr14Ga2P2O64)", "r²SCAN+rVV10": -47.9, "r²SCAN": -62.8, "PBEsol": -59.6, "LDA": -48.1, "HSE06": -75.5}, {"member": "n = 3 (Hf13Zr13Ga3P3O64)", "note": "No value, as the polar phase relaxed to a structure nearer to the tetragonal phase."}], "agreement": {"margin": 2.0, "all methods": {"on_each_member's_sign": {"agree": 3, "disagree": 0}, "on_each_pair's_order": {"agree": 2, "disagree": 0, "too_close_to_tell": 1}}, "r²SCAN against r²SCAN+rVV10": {"on_each_member's_sign": {"agree": 3, "disagree": 0}, "on_each_pair's_order": {"agree": 3, "disagree": 0}, "mean_difference": -16.0, "mean_absolute_difference_as_percent_of_the_mean_size": 37.0, "mean_absolute_difference_in_changes_between_members_as_percent_of_their_mean_size": 21.1}, "PBEsol against r²SCAN+rVV10": {"on_each_member's_sign": {"agree": 3, "disagree": 0}, "on_each_pair's_order": {"agree": 2, "disagree": 0, "too_close_to_tell": 1}, "mean_difference": -14.9, "mean_absolute_difference_as_percent_of_the_mean_size": 34.5, "mean_absolute_difference_in_changes_between_members_as_percent_of_their_mean_size": 64.4}, "LDA against r²SCAN+rVV10": {"on_each_member's_sign": {"agree": 3, "disagree": 0}, "on_each_pair's_order": {"agree": 2, "disagree": 0, "too_close_to_tell": 1}, "mean_difference": -3.2, "mean_absolute_difference_as_percent_of_the_mean_size": 7.4, "mean_absolute_difference_in_changes_between_members_as_percent_of_their_mean_size": 56.7}, "HSE06 against r²SCAN+rVV10": {"on_each_member's_sign": {"agree": 3, "disagree": 0}, "on_each_pair's_order": {"agree": 3, "disagree": 0}, "mean_difference": -28.1, "mean_absolute_difference_as_percent_of_the_mean_size": 64.9, "mean_absolute_difference_in_changes_between_members_as_percent_of_their_mean_size": 35.6}}}, {"quantity": "the tetragonal (P4₂/nmc) phase's energy over the polar phase's, in meV per formula unit", "methods_and_checks": ["DFT, from structures that the learned potential PET-MAD proposed. Each semilocal functional has its own relaxations, and any other method is a single point on those of r²SCAN+rVV10. The nearest checks against measurements follow, for r²SCAN+rVV10. The tetragonal phase's energy over the monoclinic's at 0 K, against the heats of that change in hot HfO2 and ZrO2: 28% too high on 2 values (mark 30%); the change is 98% off. This missed our marks. Whether the dopants with which one lab found a high remanent polarisation (Y, La, Sr, Ba, Nd, Sm and Er) favour polar over monoclinic HfO2, at 6.25%, more than those with a low one (Al, Ga, In, Mg, Co and Ni): 42 of 42 pairs go the right way. This met our marks. The order within either group wasn't tested. Which way HfO2's phases move with more Y, Sr, Ba, Mg or Ce, against experiment: 5 of 6 go the right way. This met our marks. The wrong one is Mg's."], "members": [{"member": "n = 0 (Hf16Zr16O64)", "r²SCAN+rVV10": 53.9, "r²SCAN": 56.4, "PBEsol": 50.5, "LDA": 39.2, "HSE06": 54.2}, {"member": "n = 1 (Hf15Zr15GaPO64)", "r²SCAN+rVV10": -28.8, "r²SCAN": -24.5, "PBEsol": -26.3, "LDA": -39.3, "HSE06": -26.5}, {"member": "n = 2 (Hf14Zr14Ga2P2O64)", "note": "Its own record lists a doubt. The cell that is listed as tetragonal is so only on average. It has distorted with the cell's own period, and only 43% of the Hf and Zr that could have eight bonds keep them. An undistorted tetragonal phase would lie higher.", "r²SCAN+rVV10": -90.4, "r²SCAN": -86.6, "PBEsol": -83.7, "LDA": -92.6, "HSE06": -88.0}, {"member": "n = 3 (Hf13Zr13Ga3P3O64)", "note": "No value, as the polar phase relaxed to a structure nearer to the tetragonal phase."}], "agreement": {"margin": 2.0, "all methods": {"on_each_member's_sign": {"agree": 3, "disagree": 0}, "on_each_pair's_order": {"agree": 3, "disagree": 0}}, "r²SCAN against r²SCAN+rVV10": {"on_each_member's_sign": {"agree": 3, "disagree": 0}, "on_each_pair's_order": {"agree": 3, "disagree": 0}, "mean_difference": 3.53, "mean_absolute_difference_as_percent_of_the_mean_size": 6.1, "mean_absolute_difference_in_changes_between_members_as_percent_of_their_mean_size": 1.2}, "PBEsol against r²SCAN+rVV10": {"on_each_member's_sign": {"agree": 3, "disagree": 0}, "on_each_pair's_order": {"agree": 3, "disagree": 0}, "mean_difference": 1.93, "mean_absolute_difference_as_percent_of_the_mean_size": 7.3, "mean_absolute_difference_in_changes_between_members_as_percent_of_their_mean_size": 7.0}, "LDA against r²SCAN+rVV10": {"on_each_member's_sign": {"agree": 3, "disagree": 0}, "on_each_pair's_order": {"agree": 3, "disagree": 0}, "mean_difference": -9.13, "mean_absolute_difference_as_percent_of_the_mean_size": 15.8, "mean_absolute_difference_in_changes_between_members_as_percent_of_their_mean_size": 8.7}, "HSE06 against r²SCAN+rVV10": {"on_each_member's_sign": {"agree": 3, "disagree": 0}, "on_each_pair's_order": {"agree": 3, "disagree": 0}, "mean_difference": 1.67, "mean_absolute_difference_as_percent_of_the_mean_size": 2.9, "mean_absolute_difference_in_changes_between_members_as_percent_of_their_mean_size": 1.5}}}, {"quantity": "the polar phase's gap, in eV", "methods_and_checks": ["DFT, from structures that the learned potential PET-MAD proposed. Each semilocal functional has its own relaxations, and any other method is a single point on those of r²SCAN+rVV10. The gap counts a defect's level. The nearest checks against measurements follow. The HSE06 gap, against a film of Hf0.5Zr0.5O2: 6% too high on 1 value (mark 10%). This met our marks."], "members": [{"member": "n = 0 (Hf16Zr16O64)", "r²SCAN+rVV10": 4.58, "r²SCAN": 4.58, "PBEsol": 4.03, "LDA": 4.05, "HSE06": 5.72}, {"member": "n = 1 (Hf15Zr15GaPO64)", "r²SCAN+rVV10": 4.39, "r²SCAN": 4.4, "PBEsol": 3.87, "LDA": 3.86, "HSE06": 5.53}, {"member": "n = 2 (Hf14Zr14Ga2P2O64)", "r²SCAN+rVV10": 4.3, "r²SCAN": 4.27, "PBEsol": 3.79, "LDA": 3.79, "HSE06": 5.45}, {"member": "n = 3 (Hf13Zr13Ga3P3O64)", "note": "No value, as the polar phase relaxed to a structure nearer to the tetragonal phase."}], "agreement": {"margin": 0.03, "all methods": {"on_each_member's_sign": {"agree": 3, "disagree": 0}, "on_each_pair's_order": {"agree": 3, "disagree": 0}}, "r²SCAN against r²SCAN+rVV10": {"on_each_member's_sign": {"agree": 3, "disagree": 0}, "on_each_pair's_order": {"agree": 3, "disagree": 0}, "mean_difference": -0.00667, "mean_absolute_difference_as_percent_of_the_mean_size": 0.3, "mean_absolute_difference_in_changes_between_members_as_percent_of_their_mean_size": 14.3}, "PBEsol against r²SCAN+rVV10": {"on_each_member's_sign": {"agree": 3, "disagree": 0}, "on_each_pair's_order": {"agree": 3, "disagree": 0}, "mean_difference": -0.527, "mean_absolute_difference_as_percent_of_the_mean_size": 11.9, "mean_absolute_difference_in_changes_between_members_as_percent_of_their_mean_size": 14.3}, "LDA against r²SCAN+rVV10": {"on_each_member's_sign": {"agree": 3, "disagree": 0}, "on_each_pair's_order": {"agree": 3, "disagree": 0}, "mean_difference": -0.523, "mean_absolute_difference_as_percent_of_the_mean_size": 11.8, "mean_absolute_difference_in_changes_between_members_as_percent_of_their_mean_size": 7.1}, "HSE06 against r²SCAN+rVV10": {"on_each_member's_sign": {"agree": 3, "disagree": 0}, "on_each_pair's_order": {"agree": 3, "disagree": 0}, "mean_difference": 1.14, "mean_absolute_difference_as_percent_of_the_mean_size": 25.8, "mean_absolute_difference_in_changes_between_members_as_percent_of_their_mean_size": 3.6}}}, {"quantity": "the barrier to uniform reversal by the tetragonal structure, in meV per formula unit", "methods_and_checks": ["DFT, from structures that the learned potential PET-MAD proposed. Each semilocal functional has its own relaxations, and any other method is a single point on those of r²SCAN+rVV10. A barrier is its top over the starting state, so it leaves out the larger climb from any lower structure on the way. Barriers have no measured values. The nearest checks against measurements follow, for r²SCAN+rVV10. The steepest slope of a uniform reversal's energy against its polarisation, on the route where it's least, against the coercive fields along c of (111) HfO2 films with Ce, Y or Zr: 7.7 times as large on 5 values (mark 50%). This missed our marks. Films switch by nuclei and moving walls."], "members": [{"member": "n = 0 (Hf16Zr16O64)", "r²SCAN+rVV10": 62.2, "r²SCAN": 61.1, "PBEsol": 59.2, "LDA": 56.9, "HSE06": 59.4}, {"member": "n = 1 (Hf15Zr15GaPO64)", "r²SCAN+rVV10": 41.7, "r²SCAN": 41.1, "PBEsol": 34.7, "LDA": 29.8, "HSE06": 40.5}, {"member": "n = 2 (Hf14Zr14Ga2P2O64)", "note": "No value, as the reversed state relaxed to a structure nearer to the tetragonal phase."}, {"member": "n = 3 (Hf13Zr13Ga3P3O64)", "note": "No value, as the polar phase relaxed to a structure nearer to the tetragonal phase."}], "agreement": {"margin": 2.0, "all methods": {"on_each_member's_sign": {"agree": 2, "disagree": 0}, "on_each_pair's_order": {"agree": 1, "disagree": 0}}, "r²SCAN against r²SCAN+rVV10": {"on_each_member's_sign": {"agree": 2, "disagree": 0}, "on_each_pair's_order": {"agree": 1, "disagree": 0}, "mean_difference": -0.85, "mean_absolute_difference_as_percent_of_the_mean_size": 1.6, "mean_absolute_difference_in_changes_between_members_as_percent_of_their_mean_size": 2.4}, "PBEsol against r²SCAN+rVV10": {"on_each_member's_sign": {"agree": 2, "disagree": 0}, "on_each_pair's_order": {"agree": 1, "disagree": 0}, "mean_difference": -5.0, "mean_absolute_difference_as_percent_of_the_mean_size": 9.6, "mean_absolute_difference_in_changes_between_members_as_percent_of_their_mean_size": 19.5}, "LDA against r²SCAN+rVV10": {"on_each_member's_sign": {"agree": 2, "disagree": 0}, "on_each_pair's_order": {"agree": 1, "disagree": 0}, "mean_difference": -8.6, "mean_absolute_difference_as_percent_of_the_mean_size": 16.6, "mean_absolute_difference_in_changes_between_members_as_percent_of_their_mean_size": 32.2}, "HSE06 against r²SCAN+rVV10": {"on_each_member's_sign": {"agree": 2, "disagree": 0}, "on_each_pair's_order": {"agree": 1, "disagree": 0}, "mean_difference": -2.0, "mean_absolute_difference_as_percent_of_the_mean_size": 3.8, "mean_absolute_difference_in_changes_between_members_as_percent_of_their_mean_size": 7.8}}}, {"quantity": "the barrier to uniform reversal across the cation planes, in meV per formula unit", "methods_and_checks": ["DFT, from structures that the learned potential PET-MAD proposed. Each semilocal functional has its own relaxations, and any other method is a single point on those of r²SCAN+rVV10. A barrier is its top over the starting state, so it leaves out the larger climb from any lower structure on the way. Barriers have no measured values. The nearest checks against measurements follow, for r²SCAN+rVV10. The steepest slope of a uniform reversal's energy against its polarisation, on the route where it's least, against the coercive fields along c of (111) HfO2 films with Ce, Y or Zr: 7.7 times as large on 5 values (mark 50%). This missed our marks. Films switch by nuclei and moving walls."], "members": [{"member": "n = 0 (Hf16Zr16O64)", "r²SCAN+rVV10": 148.2, "r²SCAN": 161.8, "PBEsol": 152.4, "LDA": 148.3, "HSE06": 181.5}, {"member": "n = 1 (Hf15Zr15GaPO64)", "r²SCAN+rVV10": 150.2, "r²SCAN": 164.0, "PBEsol": 151.8, "LDA": 147.0, "HSE06": 182.9}, {"member": "n = 2 (Hf14Zr14Ga2P2O64)", "note": "No value, as the reversed state distorted past our own limits for counting it as that phase, or changed its variant."}, {"member": "n = 3 (Hf13Zr13Ga3P3O64)", "note": "No value, as the polar phase relaxed to a structure nearer to the tetragonal phase."}], "agreement": {"margin": 2.0, "all methods": {"on_each_member's_sign": {"agree": 2, "disagree": 0}, "on_each_pair's_order": {"agree": 0, "disagree": 0, "too_close_to_tell": 1}}, "r²SCAN against r²SCAN+rVV10": {"on_each_member's_sign": {"agree": 2, "disagree": 0}, "on_each_pair's_order": {"agree": 0, "disagree": 0, "too_close_to_tell": 1}, "mean_difference": 13.7, "mean_absolute_difference_as_percent_of_the_mean_size": 9.2, "mean_absolute_difference_in_changes_between_members_as_percent_of_their_mean_size": null}, "PBEsol against r²SCAN+rVV10": {"on_each_member's_sign": {"agree": 2, "disagree": 0}, "on_each_pair's_order": {"agree": 0, "disagree": 0, "too_close_to_tell": 1}, "mean_difference": 2.9, "mean_absolute_difference_as_percent_of_the_mean_size": 1.9, "mean_absolute_difference_in_changes_between_members_as_percent_of_their_mean_size": null}, "LDA against r²SCAN+rVV10": {"on_each_member's_sign": {"agree": 2, "disagree": 0}, "on_each_pair's_order": {"agree": 0, "disagree": 0, "too_close_to_tell": 1}, "mean_difference": -1.55, "mean_absolute_difference_as_percent_of_the_mean_size": 1.1, "mean_absolute_difference_in_changes_between_members_as_percent_of_their_mean_size": null}, "HSE06 against r²SCAN+rVV10": {"on_each_member's_sign": {"agree": 2, "disagree": 0}, "on_each_pair's_order": {"agree": 0, "disagree": 0, "too_close_to_tell": 1}, "mean_difference": 33.0, "mean_absolute_difference_as_percent_of_the_mean_size": 22.1, "mean_absolute_difference_in_changes_between_members_as_percent_of_their_mean_size": null}}}, {"quantity": "the barrier on the lowest free path found, in meV per formula unit", "methods_and_checks": ["DFT, from structures that the learned potential PET-MAD proposed. Each semilocal functional has its own relaxations, and any other method is a single point on those of r²SCAN+rVV10. A barrier is its top over the starting state, so it leaves out the larger climb from any lower structure on the way. On a free path the rows of atoms needn't reverse in step, so its barrier depends on the cell's size. The main method is r²SCAN+rVV10. The other methods have only the saddle that is highest in the main one. Barriers have no measured values. The nearest checks against measurements follow, for r²SCAN+rVV10. The steepest slope of a uniform reversal's energy against its polarisation, on the route where it's least, against the coercive fields along c of (111) HfO2 films with Ce, Y or Zr: 7.7 times as large on 5 values (mark 50%). This missed our marks. Films switch by nuclei and moving walls."], "members": [{"member": "n = 0 (Hf16Zr16O64)", "r²SCAN+rVV10": 56.8, "r²SCAN": 61.4, "PBEsol": 56.3, "LDA": 55.9}, {"member": "n = 1 (Hf15Zr15GaPO64)", "r²SCAN": 23.7, "PBEsol": 17.0, "LDA": 13.5, "HSE06": 24.9}, {"member": "n = 2 (Hf14Zr14Ga2P2O64)", "note": "No value, for a reason that its own record gives."}, {"member": "n = 3 (Hf13Zr13Ga3P3O64)", "note": "No value, as the polar phase relaxed to a structure nearer to the tetragonal phase."}]}, {"quantity": "the polarisation that reverses by the tetragonal structure, in μC/cm²", "methods_and_checks": ["DFT, from structures that the learned potential PET-MAD proposed. Each semilocal functional has its own relaxations, and any other method is a single point on those of r²SCAN+rVV10. The nearest checks against measurements follow, for r²SCAN+rVV10. The polarisation by the tetragonal route, against spontaneous ones inferred from Y-doped HfO2 films: 12% off on 3 values (mark 20%). This met our marks. That polarisation, against √3 times the remanent one of (111) HfO2 films with Ce, Y or Zr: 2.1 times as large on 5 values (mark 20%); the changes are 46% off; 2 of 2 go the right way. This missed our marks. A remanent value counts only the part of a film that is polar and switches."], "members": [{"member": "n = 0 (Hf16Zr16O64)", "r²SCAN+rVV10": 53.8, "r²SCAN": 52.0, "PBEsol": 54.5, "LDA": 56.7}, {"member": "n = 1 (Hf15Zr15GaPO64)", "r²SCAN+rVV10": 44.6, "r²SCAN": 42.1, "PBEsol": 45.4, "LDA": 48.6}, {"member": "n = 2 (Hf14Zr14Ga2P2O64)", "note": "No value, as the reversed state relaxed to a structure nearer to the tetragonal phase."}, {"member": "n = 3 (Hf13Zr13Ga3P3O64)", "note": "No value, as the polar phase relaxed to a structure nearer to the tetragonal phase."}], "agreement": {"margin": 0.3, "all methods": {"on_each_member's_sign": {"agree": 2, "disagree": 0}, "on_each_pair's_order": {"agree": 1, "disagree": 0}}, "r²SCAN against r²SCAN+rVV10": {"on_each_member's_sign": {"agree": 2, "disagree": 0}, "on_each_pair's_order": {"agree": 1, "disagree": 0}, "mean_difference": -2.15, "mean_absolute_difference_as_percent_of_the_mean_size": 4.4, "mean_absolute_difference_in_changes_between_members_as_percent_of_their_mean_size": 7.6}, "PBEsol against r²SCAN+rVV10": {"on_each_member's_sign": {"agree": 2, "disagree": 0}, "on_each_pair's_order": {"agree": 1, "disagree": 0}, "mean_difference": 0.75, "mean_absolute_difference_as_percent_of_the_mean_size": 1.5, "mean_absolute_difference_in_changes_between_members_as_percent_of_their_mean_size": 1.1}, "LDA against r²SCAN+rVV10": {"on_each_member's_sign": {"agree": 2, "disagree": 0}, "on_each_pair's_order": {"agree": 1, "disagree": 0}, "mean_difference": 3.45, "mean_absolute_difference_as_percent_of_the_mean_size": 7.0, "mean_absolute_difference_in_changes_between_members_as_percent_of_their_mean_size": 12.0}}}, {"quantity": "the polarisation that reverses across the cation planes, in μC/cm²", "methods_and_checks": ["DFT, from structures that the learned potential PET-MAD proposed. Each semilocal functional has its own relaxations, and any other method is a single point on those of r²SCAN+rVV10. The nearest checks against measurements follow, for r²SCAN+rVV10. The polarisation by the tetragonal route, against spontaneous ones inferred from Y-doped HfO2 films: 12% off on 3 values (mark 20%). This met our marks. That polarisation, against √3 times the remanent one of (111) HfO2 films with Ce, Y or Zr: 2.1 times as large on 5 values (mark 20%); the changes are 46% off; 2 of 2 go the right way. This missed our marks. A remanent value counts only the part of a film that is polar and switches."], "members": [{"member": "n = 0 (Hf16Zr16O64)", "r²SCAN+rVV10": 67.3, "r²SCAN": 68.5, "PBEsol": 67.0, "LDA": 66.7}, {"member": "n = 1 (Hf15Zr15GaPO64)", "r²SCAN+rVV10": 77.2, "r²SCAN": 78.8, "PBEsol": 76.5, "LDA": 76.0}, {"member": "n = 2 (Hf14Zr14Ga2P2O64)", "note": "No value, as the reversed state distorted past our own limits for counting it as that phase, or changed its variant."}, {"member": "n = 3 (Hf13Zr13Ga3P3O64)", "note": "No value, as the polar phase relaxed to a structure nearer to the tetragonal phase."}], "agreement": {"margin": 0.3, "all methods": {"on_each_member's_sign": {"agree": 2, "disagree": 0}, "on_each_pair's_order": {"agree": 1, "disagree": 0}}, "r²SCAN against r²SCAN+rVV10": {"on_each_member's_sign": {"agree": 2, "disagree": 0}, "on_each_pair's_order": {"agree": 1, "disagree": 0}, "mean_difference": 1.4, "mean_absolute_difference_as_percent_of_the_mean_size": 1.9, "mean_absolute_difference_in_changes_between_members_as_percent_of_their_mean_size": 4.0}, "PBEsol against r²SCAN+rVV10": {"on_each_member's_sign": {"agree": 2, "disagree": 0}, "on_each_pair's_order": {"agree": 1, "disagree": 0}, "mean_difference": -0.5, "mean_absolute_difference_as_percent_of_the_mean_size": 0.7, "mean_absolute_difference_in_changes_between_members_as_percent_of_their_mean_size": 4.0}, "LDA against r²SCAN+rVV10": {"on_each_member's_sign": {"agree": 2, "disagree": 0}, "on_each_pair's_order": {"agree": 1, "disagree": 0}, "mean_difference": -0.9, "mean_absolute_difference_as_percent_of_the_mean_size": 1.2, "mean_absolute_difference_in_changes_between_members_as_percent_of_their_mean_size": 6.1}}}]}